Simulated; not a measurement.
{"formula": "Ca2CuZn2P3", "space_group": "P6_3/mmc", "property": "self-trapping of a carrier as a small polaron", "of": {"carrier": "electron"}, "method": {"name": "r²SCAN supercell at one k-point, searched from several distortions in PBEsol, with the carrier's self-interaction avoided by taking its energy from an orbital of the distorted, neutral cell and its forces from a run with a twentieth of it", "program": "VASP 6.6.1, with our DFT code for the permittivities", "known_error": "In 34 cases in oxides and halides, of which only three were free holes, it agreed with measurement on whether a carrier traps itself."}, "notes": ["A starting distortion around a single atom was calculated for Ca, Zn and Cu, and for no other element.", "Only a few of the crystal's bonds and sites were distorted, so a trap elsewhere isn't ruled out."], "caution": "The crystal's structure or ground state is in some doubt; see the notes after the results.", "values": {"trapping_energy_eV": 0.0}, "structure": {"cell": {"a": 4.015, "c": 21.465}, "sites": [["Ca", "4e", 0, 0, 0.1586], ["Cu", "2c", "1/3", "2/3", 0.25], ["Zn", "4f", "1/3", "2/3", 0.5424], ["P", "2d", "1/3", "2/3", 0.75], ["P", "4f", "1/3", "2/3", 0.0749]], "relaxed_in": "r²SCAN", "starting_structure": "a measured one from the Crystallography Open Database"}, "ground_state": {"method": "r²SCAN", "program": "our DFT code", "energy_above_hull_meV_per_atom": 0, "magnetic_order": "none"}, "notes_on_the_results": {"notes": ["The supercell has 112 atoms, and its images lie 10.6 Å apart. In that cell, at one mean-value k-point, away from Γ, VASP relaxed four starting distortions with PBEsol, in which none bound the electron, and then the likeliest of them with r²SCAN. In r²SCAN, at that k-point, the undistorted cell's lowest empty orbital is 56% on Ca, 25% on Cu and 14% on Zn, counting only what lies within spheres about the atoms, which would miss much of it if it is s-like.", "No self-trapped electron was found. From the likeliest starting structure it spread too far to count as localised in both functionals, even when the forces that it exerts on the atoms were artificially increased. So the trapping energy is given as 0. A large polaron, wider than the cell, isn't ruled out.", "The remaining notes are on the crystal's structure and ground state.", "In r²SCAN, a gap as narrow as this crystal's is often half the real one, or less."]}, "run_times": {"this_property": ["Our DFT code, r²SCAN single point (16 atoms, 72 k-points): 12 s on 4 vCPUs (AMD EPYC).", "Our DFT code, r²SCAN DFPT Γ-point phonons, permittivity and Born charges with their ground state (16 atoms, 162 k-points, further k-points of its own for the field's response): 1.8 min on 16 vCPUs (AMD EPYC)."]}}